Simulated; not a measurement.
{"defect": "a vacancy of O", "place": "2.1 Å from the electrode's outer plane at interface 2", "stack": "amorphous ZrO₂ between Pt(111) electrodes", "series": ["A vacancy of O, in a stack of amorphous ZrO₂ between Pt(111) electrodes, by its depth", "A vacancy of O at the interface, for amorphous ZrO₂ between electrodes, by the electrode"], "model": "The clean cell has 210 atoms and an area of 101 Å², with sides of 10.0 and 10.0 Å. It repeats the electrode and the oxide with no vacuum, so it's a shorted capacitor with two interfaces, whose outer planes of metal are 19.4 Å apart. The electrode is 5 atomic planes of fcc Pt(111). It has r²SCAN's lattice. The oxide has its exact formula, with no further oxygen for the electrode. So thin a glass lies partly in layers along the electrodes. In r²SCAN this glass's bands lie about 0.5 eV higher in its middle than near its faces, which a charged defect feels, and which the given edges average out. The learned potential PET-MAD melted the oxide and cooled it over 19 ps to its bulk's density, with springs that kept the electrode whole and the layers from mixing. r²SCAN took the lowest of 2 such stacks, tried 14 local disturbances on it (none of the last round lowered it by over 0.06 eV), and relaxed its atoms and period. It is one model, and a real interface has many structures. A barrier comes from a straight line through the oxide's inner potentials, extended towards the metal, though in a glass they can bend. ", "method": "Plane-wave PAW DFT, with waves that fade out about a cutoff of 510 eV and end at 561, a shifted 2×2×1 k-mesh and 0.2 eV of Gaussian smearing, extrapolated to none. The meta-GGA r²SCAN relaxed all the atoms. The screened hybrid HSE06, the meta-GGA LAK and the GGA PBEsol are single points on its structures. Each functional's last run had a search for lower electronic states, and a free spin unless a note says otherwise. A hybrid gives the oxide the widest gap of these, and is the least suited to the metal. The learned potential PET-MAD relaxed 11 starts at this site. r²SCAN relaxed 3 of the resulting forms. Before r²SCAN's lowest form was chosen, another learned potential relaxed 64 distortions of the best so far, which gave no new form to try. The lattice is the clean stack's. Every formation energy includes r²SCAN's step to a 4×4×1 mesh, which is −0.06 eV. The oxide's band edges are its bulk's in the same functional, lined up by the potential at its inner atoms. A glass's lie in the tails of its bands. The cell is neutral, so any charge on the defect comes from the electrodes, whose Fermi level sets it. Every value is for this cell's 9.9 × 10¹³ defects per cm², with no correction to a lone defect. Inside the oxide that density favours smaller charges, lowers a positive defect's levels and raises a negative one's. No value has vibrations or temperature.", "known_errors": "Against 10 measured barriers for electrons, in stacks with stoichiometric interfaces, HSE06 was 1.34 eV off on average (42% of their size), mostly too low. That failed our check, as it did no better between like cases than predicting no change. Against 8 measured barriers for electrons, in stacks with oxidised interfaces, HSE06 was 0.80 eV off on average (25% of their size), mostly too low. That failed our check, as it did no better between like cases than predicting no change. A defect's shift of the barrier had the measured sign in 9 of 9 cases in HSE06, as a median over sites, though 7 of those medians were under 0.1 eV. No formation energy or size of a shift was checked. Where this model's barriers differ from a real gate's, a defect inside the oxide can take another charge there, and its energy differs by about its charge times that. In r²SCAN, doubling the cell's area (at one k-point) lowered the formation energies of charged defects inside the oxide by 0.07 to 0.21 eV in HfO₂ (four cases, averaging 3.5% of their mean size) and by 0.4 to 0.5 eV in SiO₂ (three, 23%). It moved two in amorphous Al₂O₃ by −0.1 and +0.7 eV, the second of which had rebuilt the small cell's glass, and two at an interface by up to 0.06 eV. A harder search, from other random starts, agreed within 0.02 eV in 22 of 23 sampled cases, and lowered one O vacancy in a glass by 1.4 eV (23%). Both used only PET-MAD. Further starts from another learned potential lowered 5 of 50 cases by over 0.1 eV, by a median of 0.4 eV (19%) and up to 4.8, and the method says whether this case had those. No search annealed, so a lower form can still be missed, above all in a glass.", "notes": ["In r²SCAN the bonding also changed over 5 Å from the defect (5 bonds), which is particular to this model, and the bands' shifts include that dipole.", "With a free spin HSE06 makes a false magnet of this electrode (0.48 μB on its average atom), so its values here have no spin.", "With a free spin LAK makes a false magnet of this electrode (0.45 μB on its average atom), so its values here have no spin."], "conventions": "A formation energy exchanges atoms with O₂ molecules. Edges and peaks count from the Fermi level, and the near atoms' places from the defect, with z rising through the oxide from interface 1 to 2. The barrier runs from the Fermi level to the oxide's conduction edge. The bands' shift fades towards a far electrode because the two are shorted. The barrier's shift follows that of the bands back to the nearer interface, and a positive one raises the electrode's effective work function. A peak is one in the density of Kohn–Sham states on the oxide's atoms near the defect, between −5 and +2.8 eV, and isn't a charge transition level. An orbital of both spins that lay wholly on those atoms would count as two states. The energy of moving this site's O atom elsewhere is the vacancy's formation energy plus that of the O in its new place, in a separate cell with r²SCAN's structure, so the two don't interact. A negative scavenging energy means that the electrode's interior would take it. An O that is added at the interface often takes another's site and pushes that one along it or into the oxide, so its energy depends on this model's structure.", "the_site_in_the_clean_stack_in_r²SCAN": [{"atom": "O143", "bonds_angstrom": ["Pt 2.11", "Zr 2.14", "Zr 2.17", "Zr 2.34"], "bader_charge": -1.23}], "formation_energy_eV": {"HSE06": 2.23, "LAK": 2.41, "r²SCAN": 2.59, "PBEsol": 2.61}, "scavenging_energies_eV": {"between the electrode's inner atoms": {"HSE06": 3.12, "LAK": 3.31, "r²SCAN": 3.5, "PBEsol": 3.68}}, "moving_its_O_to_the_nearer_interface_eV": {"HSE06": 1.06, "LAK": 1.35, "r²SCAN": 1.3, "PBEsol": 1.24}, "electron_barrier_of_the_clean_interface_eV": {"HSE06": 3.15, "LAK": 2.59, "r²SCAN": 2.6, "PBEsol": 2.27}, "shift_of_that_barrier_eV": {"HSE06": -0.17, "LAK": -0.15, "r²SCAN": -0.15, "PBEsol": -0.14}, "agreement_of_the_functionals": {"formation_energy": "the same sign in all, with a spread of 0.38 eV, or 15% of its mean size", "shift_of_the_barrier": "the same sign in all, with a spread of 0.03 eV, or 20% of its mean size"}, "relaxed_structure": {"r²SCAN": {"bonds_angstrom": {"Pt7": {"Pt11": 2.7, "Pt10": 2.72, "Pt4": 2.79, "Pt3": 2.8, "Pt8": 2.81, "Pt6": 2.88, "Pt20": 2.96, "Pt21": 2.96, "Pt24": 2.99, "Zr190": 3.07}, "Zr153": {"O130": 1.95, "O182": 2.01, "O166": 2.12, "O110": 2.13, "O125": 2.27, "Pt11": 3.42}, "Zr190": {"O150": 1.95, "O135": 2.04, "O187": 2.07, "O125": 2.13, "O99": 2.28, "Pt7": 3.07}, "Zr168": {"O95": 2.02, "O135": 2.12, "O110": 2.14, "O127": 2.14, "O174": 2.24, "Pt10": 2.71}}, "distances_across_the_vacancy_angstrom": {"Pt7–Zr190": {"now": 3.07, "clean": 3.31}, "Zr153–Zr190": {"now": 3.52, "clean": 3.42}, "Zr190–Zr168": {"now": 3.8, "clean": 3.53}, "Zr153–Zr168": {"now": 3.81, "clean": 3.54}, "Pt7–Zr153": {"now": 3.55, "clean": 3.63}, "Pt7–Zr168": {"now": 4.12, "clean": 3.92}}, "new_bonds_between_host_atoms_angstrom": {"Pt11–Zr153": 3.42, "Pt67–Zr90": 3.42, "Zr102–O140": 2.72, "Zr122–O136": 2.66, "Zr179–O185": 2.73}, "broken_bonds_angstrom": {"O85–Zr122": 2.96}, "largest_move_of_a_host_atom_angstrom": {"within 5 Å": 0.41, "beyond": 0.4}, "near_atoms_angstrom": {"Pt7": [-0.8, 0.26, 1.8], "Zr190": [-1.79, -0.79, -0.91], "O135": [-0.01, -1.55, -1.56], "Zr153": [0.56, 1.84, -1.07], "O110": [1.77, 0.18, -1.62], "O125": [-1.64, 1.3, -1.3], "Zr168": [1.89, -1.7, -0.62], "Pt10": [1.04, -1.73, 1.96], "Pt11": [1.81, 0.91, 1.97], "O182": [-0.09, 3.45, -0.06], "O99": [-1.94, -2.93, -0.13], "Pt8": [-0.06, 2.96, 1.98], "Pt6": [-1.63, -2.5, 1.95], "O187": [-3.62, -0.65, 0.04], "O130": [0.14, 2.34, -2.91], "O166": [2.51, 2.66, -1.2], "O150": [-2.66, -1.35, -2.56], "O127": [3.81, -0.76, -0.68], "Pt3": [-3.51, -0.4, 2.1], "Pt4": [-2.73, 2.26, 2.09], "O95": [2.38, -2.34, -2.47], "Pt24": [0.75, -0.18, 4.32], "O174": [3.27, -3.34, 0.01], "Pt20": [-1.94, -0.87, 4.29], "Pt21": [-1.14, 1.79, 4.31]}}}, "electrons": {"HSE06": {"oxide_edges_nearest_the_defect_in_the_clean_stack_eV": {"valence": -1.92, "conduction": 3.14}, "those_edges_as_the_layer_of_defects_shifts_them_eV": {"valence": -2.08, "conduction": 2.98}, "peaks_that_it_adds_in_that_gap": [{"eV": 2.7, "state": "empty", "states_on_the_near_atoms": 0.4, "mostly_on": ["Zr153", "Zr190", "O125"]}], "bader_electrons_gained_by_the_electrode": 0.98, "bader_charges": {"Pt7": -0.32, "Zr153": 2.65, "Zr190": 2.62, "Zr168": 2.58}, "their_changes_from_the_clean_stack": {"Pt7": -0.46, "Zr153": -0.04, "Zr190": -0.06, "Zr168": -0.01}, "shift_of_the_oxide's_bands_eV_by_distance_from_that_interface": {"4 Å": -0.16, "7 Å": -0.14, "10 Å": -0.1, "13 Å": -0.06, "16 Å": -0.08}}, "LAK": {"oxide_edges_nearest_the_defect_in_the_clean_stack_eV": {"valence": -1.5, "conduction": 2.59}, "those_edges_as_the_layer_of_defects_shifts_them_eV": {"valence": -1.65, "conduction": 2.45}, "peaks_that_it_adds_in_that_gap": "none found", "bader_electrons_gained_by_the_electrode": 1.0, "bader_charges": {"Pt7": -0.32, "Zr153": 2.62, "Zr190": 2.61, "Zr168": 2.57}, "their_changes_from_the_clean_stack": {"Pt7": -0.45, "Zr153": -0.04, "Zr190": -0.06, "Zr168": -0.01}, "shift_of_the_oxide's_bands_eV_by_distance_from_that_interface": {"4 Å": -0.14, "7 Å": -0.12, "10 Å": -0.08, "13 Å": -0.05, "16 Å": -0.07}}, "r²SCAN": {"oxide_edges_nearest_the_defect_in_the_clean_stack_eV": {"valence": -1.4, "conduction": 2.6}, "those_edges_as_the_layer_of_defects_shifts_them_eV": {"valence": -1.54, "conduction": 2.46}, "peaks_that_it_adds_in_that_gap": "none found", "bader_electrons_gained_by_the_electrode": 0.96, "bader_charges": {"Pt7": -0.33, "Zr153": 2.6, "Zr190": 2.58, "Zr168": 2.54}, "their_changes_from_the_clean_stack": {"Pt7": -0.45, "Zr153": -0.04, "Zr190": -0.06, "Zr168": -0.01}, "spin_on_the_near_atoms_muB": 0.0, "shift_of_the_oxide's_bands_eV_by_distance_from_that_interface": {"4 Å": -0.14, "7 Å": -0.12, "10 Å": -0.08, "13 Å": -0.05, "16 Å": -0.06}}, "PBEsol": {"oxide_edges_nearest_the_defect_in_the_clean_stack_eV": {"valence": -1.22, "conduction": 2.27}, "those_edges_as_the_layer_of_defects_shifts_them_eV": {"valence": -1.34, "conduction": 2.15}, "peaks_that_it_adds_in_that_gap": "none found", "bader_electrons_gained_by_the_electrode": 0.89, "bader_charges": {"Pt7": -0.31, "Zr153": 2.48, "Zr190": 2.46, "Zr168": 2.42}, "their_changes_from_the_clean_stack": {"Pt7": -0.42, "Zr153": -0.04, "Zr190": -0.06, "Zr168": -0.01}, "spin_on_the_near_atoms_muB": 0.0, "shift_of_the_oxide's_bands_eV_by_distance_from_that_interface": {"4 Å": -0.12, "7 Å": -0.11, "10 Å": -0.07, "13 Å": -0.04, "16 Å": -0.05}}}, "run_times": ["search of the defect's forms with the learned potential PET-MAD, 3 runs (209 to 211 atoms): 143 to 178 s each on 16 vCPUs (AMD EPYC, Intel Xeon).", "relaxation with r²SCAN, 18 runs (209 to 211 atoms): 99 to 433 s each on 16 vCPUs (AMD EPYC, Intel Xeon).", "single point with r²SCAN, 6 runs (209 to 211 atoms): 151 to 967 s each on 32 vCPUs (AMD EPYC, Intel Xeon).", "relaxations with a learned potential, and not DFT, 3 runs (209 to 211 atoms): 6 to 11 s each on one shared H100.", "single point with r²SCAN, 2 runs (209 to 211 atoms): 14 s each on one H100.", "relaxation with r²SCAN (210 atoms): 16 s on one H100.", "single point with HSE06, 3 runs (210 to 211 atoms): 63 to 302 s each on one H200.", "single point with HSE06, 2 runs (209 to 211 atoms): 62 to 64 s each on one H100.", "single point with LAK (210 atoms): 1,994 s on 32 vCPUs (AMD EPYC).", "single point with LAK, 2 runs (210 to 211 atoms): 333 to 337 s each on 16 vCPUs (AMD EPYC).", "single point with LAK, 2 runs (209 to 211 atoms): 20 s each on one H100.", "single point with PBEsol, 2 runs (210 to 211 atoms): 248 to 373 s each on 32 vCPUs (AMD EPYC).", "single point with PBEsol, 2 runs (209 to 211 atoms): 21 to 27 s each on one H100.", "survey of an interstitial's places with the learned potential PET-MAD, 2 runs (211 atoms): 80 to 93 s each on 16 vCPUs (AMD EPYC)."]}